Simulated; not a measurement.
{"formula": "PuTcB2", "space_group": "Pnma", "property": "vacancy", "of": {"defect": "Tc vacancy", "charge": 0}, "method": {"name": "r²SCAN supercell, relaxed in a fixed cell", "program": "dft", "known_error": "In 25 pure metals the vacancy's energy was 0.3 eV from the measured one on average and up to 1.1 eV off; no alloy or metallic compound was checked, and of magnetic compounds only two oxides, whose O vacancies were 0.3 and 0.9 eV too high."}, "notes": ["The values leave out spin–orbit coupling.", "The remaining notes are on the crystal's structure and ground state.", "A partly filled 5f shell has several states in r²SCAN, and a calculation can end in one that is up to 0.1 eV per atom above the lowest, with another gap and another ranking of the magnetic orders. In our tests, r²SCAN's volumes for metals with moments on plutonium ran from 6% too small to 10% too large.", "The ground state's moments on plutonium are the spins alone, without the orbital moments that spin–orbit coupling brings. The real moments on plutonium, and their order, may be quite different, and in many such metals they vanish.", "DFT can miss strong correlation in the 5f bands of plutonium, so the real states at the Fermi level may be quite different.", "r²SCAN can give a metal moments that are too large, or that the real one lacks, and can choose the wrong order."], "values": {"formation_energy_with_its_atom_put_in_its_element_eV": null, "element_as": null, "change_of_net_moment_muB": null}, "structure": {"cell": {"a": 5.835, "b": 5.379, "c": 6.447}, "sites": [["Pu", "4c", 0.0033, 0.25, 0.1572], ["Tc", "4c", 0.1916, 0.25, 0.6835], ["B", "8d", 0.1268, 0.5836, 0.4629]], "relaxed_in": "r²SCAN", "starting_structure": "a calculated one from the Materials Project"}, "ground_state": {"method": "r²SCAN", "program": "dft", "energy_above_hull_meV_per_atom": 0, "magnetic_order": "antiferromagnetic"}, "notes_on_the_results": {"notes": ["Its energy isn't settled. Its run on the final, finer k-points didn't finish, which leaves only its energy on the relaxation's. In a supercell of 64 atoms that repeats every 10.2 Å, the calculation gave 2.82 eV for the vacancy, against hcp Tc (space group P6_3/mmc). The cell's net moment changed by 0.19 μB. A lone vacancy's energy in this crystal may be very different, so nothing here counts as a value. A learned potential (PET-OMat) gave DFT its first guess.", "The remaining notes are on the crystal's structure and ground state.", "Against the structure on which the magnetic orders were first compared, the lowest one's relaxation shifts atoms by up to 0.06 Å."]}, "run_times": {"this_property": ["The learned potential PET-OMat, relaxations of a supercell with a vacancy (63 atoms, 1 defect position): 23 s on 16 vCPUs (AMD EPYC).", "r²SCAN relaxation in a fixed cell, with its SCF unconverged (63 atoms, 24 k-points, spin-polarised, 2 steps): 85 min on 16 vCPUs (Intel Xeon).", "r²SCAN relaxation in a fixed cell (63 atoms, 24 k-points, spin-polarised, 6 steps): 1.7 h on 32 vCPUs (Intel Xeon).", "r²SCAN relaxation in a fixed cell (64 atoms, 24 k-points, spin-polarised, 4 steps): 14 min on 16 vCPUs (AMD EPYC).", "r²SCAN single point, 2 runs (32 atoms, spin-polarised): 3.2 min (48 k-points) and 47 min (384 k-points) on 16 vCPUs (Intel Xeon).", "r²SCAN single point (63 atoms, 24 k-points, spin-polarised): 35 min on 32 vCPUs (Intel Xeon).", "r²SCAN single point, with its SCF unconverged (63 atoms, 24 k-points, spin-polarised): 35 min on 16 vCPUs (Intel Xeon).", "r²SCAN single point, with its SCF unconverged (63 atoms, 192 k-points, spin-polarised): 2.2 h on 32 vCPUs (Intel Xeon).", "r²SCAN single point, out of memory (63 atoms, 192 k-points, spin-polarised): 4 s on 32 vCPUs (AMD EPYC).", "r²SCAN single point, unfinished (63 atoms, 192 k-points, spin-polarised): 5.0 h on 32 vCPUs (Intel Xeon).", "Together these used 354 vCPU-hours.", "Its runs, timed or not, include those on the perfect crystal, but not any shared ones behind its element's energy."]}}